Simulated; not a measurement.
{"formula": "BaIr2Al9", "space_group": "P6/mmm", "property": "dilute substitutional solute", "of": {"solute": "Sc"}, "method": {"name": "r²SCAN supercell, relaxed in a fixed cell and corrected for its strain", "program": "dft", "known_error": "In pure non-magnetic metals, plain r²SCAN missed 22 measured heats of solution by 0.13 eV on average and up to 0.5, 32 changes of volume by 0.6 Å³ and up to 3.8, with transition metals' the worst, and 18 bindings with a vacancy by 0.07 eV and up to 0.2, and all three heats at saturation were 0.3 to 0.7 eV too high; no compound was checked."}, "notes": ["One atom of Sc took the place of one of Al or Ba or Ir in a supercell of 72 atoms that repeats every 11.5 Å, and the atoms were relaxed in the fixed cell. Each of four unlike sites was calculated.", "Only the kinds of vacancy beside the solute were calculated, and the host's commonest may be another.", "An element's sites are numbered in the order in which the structure lists them.", "The values leave out spin–orbit coupling."], "values": {"replaces": "Al", "site": ["Al", "3f", 0.5, 0, 0], "heat_of_solution_from_its_element_eV": 0.16, "chemical_potential_of_the_replaced_atom_for_that_heat_from_its_element_eV": -0.39, "heat_of_solution_at_saturation_eV": 1.8, "change_of_volume_Å3_per_solute_atom": 11.9, "strongest_binding_with_a_neighbouring_vacancy_eV": 1.11, "that_vacancy_is_of": "Ir"}, "structure": {"cell": {"a": 8.137, "c": 4.065}, "sites": [["Ba", "1a", 0, 0, 0], ["Ir", "2c", "1/3", "2/3", 0], ["Al", "3f", 0.5, 0, 0], ["Al", "6m", 0.2136, 0.4272, 0.5]], "relaxed_in": "r²SCAN", "starting_structure": "a calculated one from the Open Quantum Materials Database"}, "ground_state": {"method": "r²SCAN", "program": "dft", "energy_above_hull_meV_per_atom": 0, "magnetic_order": "none"}, "notes_on_the_results": {"notes": ["Its heat of solution on Al1 is 0.16 eV, counted from hcp Sc (space group P6_3/mmc, ferromagnetic in r²SCAN, unlike the real metal; the moments lower that metal by about 40 meV per Sc atom). That is for the growth of the host that favours the solute most, with a chemical potential, counted from the element at 0 K, of −0.39 eV for Al, in equilibrium with solid BaIr₂Al₅ from Alexandria. The heat would be 0.20 eV on Al2, 0.63 eV on Ba and 1.51 eV on Ir, in the growth that favours each. So those differences needn't be site preferences. The Sc prefers the site of Al1 to that of Ba by 1.67 eV where the host is grown poorest in Al, and the site of Al1 to that of Ba by 0.11 eV where it is poorest in Ba or Ir. At saturation the heat on Al1 is 1.80 eV, with chemical potentials, counted from the elements at 0 K, of −1.54 eV for Sc and −0.29 eV for Al, in equilibrium with solid Ba₂₁Al₄₀ from the Materials Project, solid Sc₂Ir₃Al₉ (structure by analogy) and solid Ba₇Al₁₀ from the Materials Project. That heat depends on how stable solid Sc₂Ir₃Al₉ really is, for which only a predicted structure was used. The higher the heat at saturation, the less dissolves.", "With the Sc on Al1, relaxing moves the nearest atoms: 2 Ir by 0.16 Å outwards. The Sc stays on the site, and as nearest neighbours has 2 Ir at 2.51 Å and 8 Al at 2.96 Å. By the cell's stress and the host's bulk modulus, each atom of Sc would swell the crystal by 11.9 Å³, or 61% of a mean atom's volume. For the fixed cell's strain, 0.02 eV has been taken off its energy there. For a large misfit, larger cells changed the heats by up to 0.2 eV in our three tests, and may change them by more. The Sc has next to no moment.", "On Al2 the Sc would change the volume by +8.5 Å³, and has 2 Ir at 2.68 Å and 8 Al at 3.00 Å. On Ba it would change the volume by −5.3 Å³, ends 1.32 Å off the site, and has 5 Al at 2.89 to 3.10 Å. On Ir it would change the volume by +1.1 Å³, ends 1.66 Å off the site, and has 10 Al at 2.87 to 3.42 Å and 1 Ir at 2.88 Å.", "Its binding energy with a vacancy of Ir at 2.35 Å is 1.11 eV, so they attract. There the Sc, which is on Al1, moves 0.65 Å towards the empty site, which is 28% of the way. With other neighbours it is 0.37 eV for Al2 at 2.92 Å. Each is counted from the solute and the vacancy in cells of their own, with every cell corrected for its strain. A lone vacancy takes 1.65 eV on Ir and 1.87 eV on Al2, in the growth for which the heat of solution is given. No binding was calculated with the Sc on Al2, where its heat is within 0.1 eV of the lowest.", "No site between the atoms was calculated. Each cell was relaxed again after the Sc, or a lone vacancy's neighbour, had been pushed 0.3 Å off its place, so that no symmetry could hold it. That lowered the cell's energy by 0.57 eV for the lone Sc on Ba and 1.52 eV for the lone Sc on Ir, and the results above are for those forms. A lower form may still have been missed. Zero-point motion and the entropy of vibrations are left out."]}, "run_times": {"this_property": ["Choice of a supercell: 2 s on 16 vCPUs (AMD EPYC).", "r²SCAN single point, 3 runs (12 atoms, 750 k-points): 23 to 49 s each on 4 vCPUs (Intel Xeon), summing to 96 s.", "r²SCAN single point, 22 runs: from 31 s (71 atoms, 3×3×3 k-mesh, spin-polarised) to 6.6 min (71 atoms, 5×5×5 k-mesh) on 16 vCPUs, summing to 67 min.", "r²SCAN relaxation in a fixed cell, 26 runs (3×3×3 k-mesh): from 23 s (72 atoms, 5 steps) to 5.7 min (72 atoms, 16 steps) on 16 vCPUs (Intel Xeon), summing to 49 min.", "Together these used 31 vCPU-hours.", "Its runs, timed or not, include those on the perfect crystal, but not any shared ones behind its elements' energies and its competing phases."]}}